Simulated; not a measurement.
{"formula": "La4Pt2Bi", "space_group": "Cmcm", "property": "surface energy and work function", "of": {"face": "(0 1 0)", "terminations": ["2 La, with La at 0.87 Å beneath it as cut", "La, with Bi at 0.72 Å beneath it as cut"]}, "method": {"name": "r²SCAN on a slab", "program": "dft", "known_error": "In our r²SCAN tests, work functions were 0.2 eV too low on average and up to 0.7 (37 faces of 16 crystals), and five elements' mean surface energies within 21% of measurement; compounds' are untested."}, "notes": ["The slab was started in the crystal's magnetic order, and no other was tried at the face.", "The surface stress is rough: in our test on one face of a metal, it went from 0.8 to 1.9 N/m with the mesh and the thickness.", "The cut breaks 9.4 La–Bi (3.30 to 3.98 Å) and 6.3 La–Pt (2.99 Å) bonds per nm², for the two new faces together.", "The slab's two sides differ, so its energy and stress are their means, and any pair of numbers is in the order of the terminations.", "The slab is bare and stoichiometric. A learned potential (PET-OMat) chose its cut and starting positions, from which r²SCAN relaxed it, with its middle held. A reconstruction may have been missed, and no other thickness was tried.", "The values leave out spin–orbit coupling."], "caution": "The crystal's structure or ground state is in some doubt; see the notes after the results.", "values": {"mean_surface_energy_J_per_m2": 0.97, "work_function_eV": [2.43, 3.18], "mean_tensile_surface_stress_averaged_over_directions_N_per_m": -0.3, "outer_atoms_move_out_from_slab_middle_A": [{"La": -0.35}, {"La": -0.24}]}, "structure": {"cell": {"a": 4.385, "b": 14.11, "c": 14.582}, "sites": [["La", "4a", 0, 0, 0], ["La", "4c", 0, 0.4381, 0.25], ["La", "8f", 0, 0.2651, 0.6127], ["Pt", "8f", 0, 0.3693, 0.0592], ["Bi", "4c", 0, 0.1127, 0.25]], "relaxed_in": "r²SCAN", "starting_structure": "a calculated one from the Alexandria database", "slab": {"atoms": 28, "thickness_A": 14.1, "surface_cell": {"a": 4.39, "b": 14.58, "gamma": 90.0}}}, "ground_state": {"method": "r²SCAN", "program": "dft", "energy_above_hull_meV_per_atom": 33, "magnetic_order": "none"}, "notes_on_the_results": {"notes": ["Another cut of this face gives 0.98 J/m².", "The remaining notes are on the crystal's structure and ground state.", "No moments are counted, by the atomic spheres and the net moment, but the run that gives the ground state's energy is spin-polarised, which the real crystal may not be. Its spin density's absolute value adds up to 0.08 μB per atom. Other results here may be for a state without spin."]}, "run_times": {"this_property": ["The learned potential PET-OMat, first guess at the structure, which DFT may not use (14 atoms): 12 s on 4 vCPUs (AMD EPYC).", "The learned potential PET-OMat, screening and relaxations of candidate slabs, 3 runs (at most 96 atoms): from 45 s (1 face) to 3.0 min (13 faces) on 16 vCPUs (Intel Xeon), summing to 4.6 min.", "r²SCAN relaxation in a fixed cell, 5 runs (spin-polarised, cell with vacuum): from 3.2 min (14 atoms, 45 k-points, 5 steps) to 12 min (28 atoms, 27 k-points, 7 steps) on 16 vCPUs (Intel Xeon), summing to 32 min.", "r²SCAN single point, 7 runs (spin-polarised): from 2.6 min (14 atoms, 104 k-points, cell with vacuum) to 7.2 min (28 atoms, 52 k-points, cell with vacuum) on 16 vCPUs, summing to 38 min.", "r²SCAN single point, 2 runs (spin-polarised): 3.5 min (14 atoms, 520 k-points) and 7.6 min (28 atoms, 260 k-points) on 16 vCPUs (AMD EPYC).", "Together these used 23 vCPU-hours.", "These runs were for 5 cuts of its faces together."]}}